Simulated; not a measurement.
{"formula": "Cs3Sm2TbTe6", "space_group": "C2/m", "property": "band gap", "method": {"name": "HSE06, without phonons or spin–orbit coupling, but for the values that name the coupling", "program": "our DFT code", "known_error": "In our tests on six semiconductors with 4f electrons in the core, HSE06's gap was narrower than the measured one, mostly an edge of absorption, by 0.35 eV on average and by up to 0.6."}, "notes": ["HSE06's band edges were sought on its k-mesh, at points where the ground state's bands lie at or near their edges, and where its own levels pointed to a narrower gap. So a place that symmetry doesn't fix is usually taken from those bands, and is only rough.", "Real 4f levels can lie within the gap, and absorb light below it.", "Coordinates of k are in the reciprocal axes of the conventional cell.", "The remaining notes are on the crystal's structure and ground state.", "Sm and Tb are calculated as trivalent, with their 4f electrons held in the core, so those moments and levels are left out. Their PAW files are pslibrary's, regenerated with an added f projector that was set by agreement with VASP.", "Sm's empty 4f level may really lie below the conduction band, and narrow the gap.", "The ground state's values with spin–orbit coupling are our DFT code's without it, plus the changes that VASP finds in r²SCAN, since our DFT code can't add it with our PAW files that hold 4f electrons in the core."], "caution": "The crystal's structure or ground state is in some doubt; see the notes after the results.", "structure": {"cell": {"a": 7.879, "b": 13.647, "c": 9.249, "beta": 106.5}, "sites": [["Cs", "2a", 0, 0, 0], ["Cs", "4g", 0, 0.3319, 0], ["Sm", "4h", 0, 0.1665, 0.5], ["Tb", "2d", 0, 0.5, 0.5], ["Te", "4i", 0.2352, 0, 0.6944], ["Te", "8j", 0.2294, 0.3352, 0.6937]], "relaxed_in": "r²SCAN+rVV10", "starting_structure": "a calculated one from the Alexandria database"}, "values": {"band_gap_eV": 1.87, "gap_type": "indirect", "valence_top_at": "Γ", "conduction_bottom_at": "zone-boundary point k = (0, 1, 0)", "least_direct_gap_eV": 2.47, "least_direct_gap_at": "near k = (0.51, 0.3, −0.45)", "band_gap_with_spin_orbit_eV": 1.57, "least_direct_gap_with_spin_orbit_eV": 2.34}, "ground_state": {"method": "r²SCAN+rVV10", "program": "our DFT code", "energy_above_hull_meV_per_atom": 1, "band_gap_eV": 1.49, "band_gap_with_spin_orbit_eV": 1.19, "magnetic_order_without_4f_moments": "none"}, "notes_on_the_results": {"notes": ["The gap with spin–orbit coupling is HSE06's, less the 0.30 eV that the coupling takes from the gap in VASP's r²SCAN on this structure. That is only an estimate, and may be too wide, since VASP's band edges weren't searched for. The least direct gap with it is estimated in the same way. The coupling can't be added in our DFT code, since our PAW files with 4f electrons in the core are only scalar-relativistic.", "The remaining notes are on the crystal's structure and ground state.", "The ground state's band edges weren't searched for again with spin–orbit coupling, so its gap with that may be too wide."]}, "run_times": {"this_property": ["Our DFT code, HSE06 single point with band energies (12 atoms, 36 k-points, bands at 6 k-points): 7.0 min on 32 vCPUs (Intel Xeon)."]}}